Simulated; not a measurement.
{"formula": "Na2MnCr2Se6", "space_group": "C2/m", "property": "electric field gradients and quadrupole couplings", "method": {"name": "r²SCAN", "program": "dft", "known_error": "In our tests on 74 crystals, none a known magnet or with a U, 83 quadrupole couplings lay typically 10% from the measured ones, but small ones can be far off, and in four salts with nearly degenerate d orbitals Fe's Mössbauer splittings were mostly 1.6 to 3 times too large."}, "notes": ["The gradients are for atoms at rest. Vzz is the tensor's principal value of largest size. A coupling is the size of eQVzz/h, for the isotope's tabulated quadrupole moment Q (Stone, IAEA, INDC(NDS)-0833, 2021). A site's number counts its element's sites in the structure's order.", "The gradients are those of the magnetic state, whose order, uneven filling of the orbitals or slight distortion can give a site a gradient or an asymmetry that the structure's symmetry forbids. Where it makes a site's atoms differ, the largest is given. An NQR line leaves out the hyperfine field of that order, which would split it.", "The remaining notes are on the crystal's structure and ground state.", "r²SCAN can choose the wrong magnetic order, or give one to a crystal that really has none."], "caution": "The crystal's structure or ground state is in some doubt; see the notes after the results.", "structure": {"cell": {"a": 6.389, "b": 11.05, "c": 7.239, "beta": 106.98}, "sites": [["Na", "4g", 0, 0.1656, 0], ["Mn", "2c", 0, 0, 0.5], ["Cr", "4h", 0, 0.3323, 0.5], ["Se", "4i", 0.2633, 0, 0.3011], ["Se", "8j", 0.2307, 0.1645, 0.6985]], "relaxed_in": "r²SCAN", "starting_structure": "a calculated one, made by putting other elements into a structure from the Materials Project or the Crystallography Open Database and relaxing it with the learned potential PET-OMat"}, "values": {"sites": {"Na": {"Vzz_1e21_V_per_m2": -0.4, "asymmetry": 0.17, "Vzz_axis": "at 35° to its shortest bond (to Se)", "isotope": "23Na", "quadrupole_coupling_size_MHz": 1.02, "highest_NQR_line_MHz": 0.51}, "Mn": {"Vzz_1e21_V_per_m2": -1.18, "asymmetry": 0.66, "isotope": "55Mn", "quadrupole_coupling_size_MHz": 9.45, "highest_NQR_line_MHz": 2.64}, "Cr": {"Vzz_1e21_V_per_m2": 0.98, "asymmetry": 0.41, "isotope": "53Cr", "quadrupole_coupling_size_MHz": 3.54, "highest_NQR_line_MHz": 1.82}, "Se1": {"Vzz_1e21_V_per_m2": 10.5, "asymmetry": 0.37}, "Se2": {"Vzz_1e21_V_per_m2": 10.1, "asymmetry": 0.42}}}, "ground_state": {"method": "r²SCAN", "program": "dft", "energy_above_hull_meV_per_atom": 3, "magnetic_order": "ferromagnetic", "kind_of_order_is_decided_in_this_method": false}, "notes_on_the_results": {"notes": ["The remaining notes are on the crystal's structure and ground state.", "The magnetic order is undecided, since the lowest states are too close to rank with confidence.", "The gap depends on the order: in r²SCAN and on the same k-points, another state, with opposed spins and no net moment, has a gap that is 0.14 eV wider.", "Calculated moments can open a gap as narrow as this crystal's in one that is really a metal, as r²SCAN's do in TaSe₂, though a real gap may also be wider."]}, "run_times": {"this_property": ["r²SCAN single point with electric field gradients (11 atoms, 192 k-points, spin-polarised): 67 s on 16 vCPUs (Intel Xeon)."]}}